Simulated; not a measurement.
{"formula": "ScSn2", "space_group": "Cmmm", "property": "orbital make-up of the electronic states", "method": {"name": "r²SCAN, with Löwdin's projections of the states", "program": "our DFT code", "known_error": "In our tests on 61 crystals, our DFT code and VASP agreed within 0.05 eV on a centre and 1 point on a share nine times in ten, but another choice of orbitals often changes a share by 10 to 60% of itself, and typically moves a centre by 0.1 eV, or by 0.3 for an early metal's d and 0.7 for a metal's p."}, "notes": ["Our DFT code projects the states on free atoms' orbitals, made orthogonal by Löwdin's method, and our own script averages over energy, so counts and shares are approximate.", "A shell's centre is the mean energy of the middle 80% of its filled states, over all its element's atoms, and its marks are the means around their 10% and 90% points. Its count includes its share of the bonds, so a formally empty shell has one too.", "Energies are from the Fermi level, and states are counted down to −17 eV. A shell may have gaps between its marks, so its centre is a mean and needn't be a level. Weight in a distant band can pull a mark far out, and the centre too.", "Densities of states are of both spins, and are converged to about 5%, except beside narrow peaks and in dips. Those at the Fermi level are averaged over about 0.1 eV, so beside a steep edge they take in its tail.", "The rest of the states lies in shells that aren't named, such as most elements' outer s, or in no orbital, as between the atoms. Most metals' empty p shells aren't projected on, so their neighbours' counts and shares take in part of that weight.", "The d shell of Sc is wide enough to take in part of the neighbours' states, so its weight in the filled states and at the Fermi level can be too high.", "These states are calculated without spin–orbit coupling, which would split Sn 5p."], "structure": {"cell": {"a": 4.279, "b": 15.718, "c": 4.238}, "sites": [["Sc", "4i", 0, 0.3539, 0], ["Sn", "2a", 0, 0, 0], ["Sn", "2c", 0.5, 0, 0.5], ["Sn", "4j", 0, 0.1856, 0.5]], "relaxed_in": "r²SCAN", "starting_structure": "a calculated one from the Alexandria database"}, "values": {"filled_shells": {"Sc 3d": {"electrons_per_atom": 1.9, "centre_eV": -1.76, "lower_mark_eV": -5.8, "upper_mark_eV": -0.3}, "Sn 5s": {"electrons_per_atom": 1.5, "centre_eV": -7.32, "lower_mark_eV": -10.1, "upper_mark_eV": -2.6}, "Sn 5p": {"electrons_per_atom": 2.8, "centre_eV": -3.05, "lower_mark_eV": -7.7, "upper_mark_eV": -0.7}}, "states_at_the_fermi_level_per_eV_per_atom": 0.38, "mean_states_per_eV_per_atom_in_ranges_from_the_fermi_level": {"−1.5 to 0 eV": 0.57, "−0.3 to 0 eV": 0.41, "0 to 0.3 eV": 0.42, "0 to 1.5 eV": 0.53}, "shares_at_the_fermi_level_percent": {"Sc 3d": 47, "Sn 5p": 43, "Sn 5s": 6, "the rest": 4}, "states_at_the_fermi_level_per_eV_per_atom_of_its_element": {"Sc 3d": 0.54, "Sn 5s": 0.036, "Sn 5p": 0.25}}, "ground_state": {"method": "r²SCAN", "program": "our DFT code", "energy_above_hull_meV_per_atom": 44, "magnetic_order": "none"}, "notes_on_the_results": {"notes": ["Within 1.5 eV of the Fermi level the density of states, per eV and atom and averaged over about 0.1 eV, is highest (1.04) at the upper end of that range. Within 1.5 eV of the Fermi level it is lowest (0.38) at the Fermi level.", "The remaining notes are on the crystal's structure and ground state.", "The crystal lies 44 meV per atom above another structure of this formula, a measured one (COD 2003934) in space group I4_1/amd."]}, "run_times": {"this_property": ["Our DFT code, r²SCAN single point with density of states (6 atoms, 9×9×9 k-mesh, 16×16×16 k-mesh for the density of states): 17 s on 16 vCPUs (AMD EPYC)."]}}